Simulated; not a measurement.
{"material": "amorphous SiO₂/largely crystalline HfO₂ with an oxide layer of 75% Ga and 25% Sc", "family": "dipole layers between amorphous silica and largely crystalline hafnia", "design": {"dopant": "Sc", "codopant": "Ga", "share": 75}, "added_cations_1e14_per_cm2": {"Ga": 5.44, "Sc": 1.81}, "method": "Learned potentials made this structure. NEP89 quenched the two films, and PET-MAD relaxed them, and then, with every mass set to 25 u, melted the middle of the stack at 5000 K, held it at 3200 K for 4.5 ps, cooled it to 1400 K in 9 ps and then to 100 K, and relaxed it. r²SCAN at 500 eV (PAW, Γ point, dipole correction) then relaxed it for up to 12 steps, towards 0.12 eV/Å. Atoms tagged 0 stayed where the potentials put them, and those tagged 2 moved as one body. The undoped stacks' and crystalline oxides' values were calculated beforehand in the DFT code, with the same PAW files. A threshold shift is the vacuum step of a blank, which is the same stack with a layer of HfO₂, less this stack's.", "check_against_measurements": "This method missed its check: for six elements, differences between mean shifts were 0.32 V off, where 0.25 was allowed and predicting no change gives 0.44. That supports a large change's direction, and not its size. The other quantities are unchecked. No measured shift was compared for Ga. Measured with Sc alone, in other stacks: −0.05 V for a whole film of its oxide, with fixed charge taken out (Adachi et al., ECS Transactions 11(4), 157, 2007).", "limits": "There is no silicon channel, gate metal or fixed charge, and the layer was put at the interface by hand. The potentials have no explicit long-range electrostatics. PET-MAD's energies favour large dipoles more than r²SCAN's do, so it probably exaggerates differences between layers. The slab's free faces can set its gap. The melt's height is fixed by an assumed volume for each oxide, which the added thickness mostly repeats.", "note": "This is one small glass. Its step scatters from glass to glass by 0.6 to 1.2 V, depending on the layer, so only the mean of many is a prediction. A state's shares are as the DFT code divides it among the atoms, and another division would give other shares.", "zero_of_the_shifts": "The blank only adds HfO₂ to HfO₂, which should shift nothing, yet its vacuum step lies 0.26 ± 0.05 V from that of the stack with no layer, for an unknown cause. So the zero of these shifts is unsure by about that much, and those from the blank were mostly more negative than the measured ones.", "threshold_shift_of_all_cells_V": {"mean": 0.043, "standard_error": 0.068, "cells": 127, "mean_from_the_stack_with_no_layer": 0.308}, "r2SCAN": {"vacuum_step_hafnia_less_silica_eV": -1.554, "slab_gap_eV": 4.341, "highest_filled_state_shares": {"Si": 0.0, "O": 0.94, "Hf": 0.05, "Ga": 0.0, "Sc": 0.0}, "lowest_empty_state_shares": {"Si": 0.02, "O": 0.46, "Hf": 0.31, "Ga": 0.11, "Sc": 0.11}, "threshold_shift_V": 0.287, "largest_force_left_eV_per_angstrom": 0.117, "dopants": {"Ga": {"effective_coordination_number": 3.96, "oxygen_bond_angstrom": 1.854, "share_of_its_oxygens_on_Si": 0.55, "share_of_its_oxygens_on_Hf": 0.4}, "Sc": {"effective_coordination_number": 5.12, "oxygen_bond_angstrom": 2.1, "share_of_its_oxygens_on_Si": 0.2, "share_of_its_oxygens_on_Hf": 0.7}}, "Si_O_Si_bridges": 41, "oxygens_on_one_Si": 14, "O_O_bonds": 0}, "structure_from_the_learned_potentials": {"cell_angstrom": [10.5, 10.5, 29.0], "elements": "Si O Si O O O O O O Si O O Si O O O Si O O O Si O O O Si O O O O O Si O Si Si Si Si Si Si O O O O O Si Si O O O Si O O Si O Si Si O O Si O Si O O O O Si O O O O O Si O O O O Hf O O O O Hf O O Hf O Hf Hf O O O O O Hf O Hf O Hf O Hf Hf Hf O Hf O Hf O Hf O Hf O O Hf O O Hf O Hf O O O O O O Hf Hf Hf Hf O O O O Hf O O O O O O O O O Hf O O O O O O O Ga O Ga O O Sc O Ga Ga O Sc Ga Ga O O", "tags": "11010110011110111000000011111010111100011100100100101001100110111001000112222112122212121111211211121212221122211211221112111221122222221111221211111111111111111111", "positions_angstrom": [[8.667, 4.45, 12.527], [8.751, 6.059, 12.766], [9.562, 9.841, 6.684], [2.851, 8.446, 10.763], [8.583, 8.67, 6.076], [9.871, 3.997, 11.533], [1.185, 2.009, 12.068], [3.155, 3.699, 8.239], [9.185, 4.072, 5.979], [3.384, 5.149, 11.645], [4.412, 3.98, 12.037], [1.839, 10.198, 12.463], [6.603, 8.627, 9.719], [2.905, 9.26, 7.972], [1.184, 7.766, 12.895], [5.884, 2.893, 10.282], [3.367, 9.468, 9.556], [1.441, 1.63, 7.675], [7.373, 2.01, 6.159], [2.531, 6.176, 7.689], [7.741, 3.559, 6.61], [5.068, 5.57, 7.969], [2.299, 7.861, 5.748], [6.284, 1.317, 8.43], [9.621, 5.667, 16.309], [1.23, 3.078, 9.92], [7.712, 9.705, 10.299], [5.246, 6.963, 14.832], [8.431, 0.404, 12.506], [8.574, 0.166, 7.701], [3.885, 7.112, 14.009], [7.752, 3.458, 8.266], [2.399, 8.684, 12.334], [7.078, 2.413, 9.328], [5.871, 3.308, 11.84], [8.704, 0.36, 10.902], [7.122, 0.737, 7.174], [2.515, 6.272, 6.071], [0.587, 4.054, 7.694], [3.581, 8.635, 13.483], [2.54, 0.355, 10.074], [3.49, 5.563, 10.092], [2.121, 0.061, 5.771], [1.067, 1.28, 6.106], [8.29, 9.892, 13.77], [4.037, 5.784, 5.594], [10.129, 0.573, 5.771], [10.333, 0.183, 10.666], [3.575, 5.255, 8.523], [0.416, 9.106, 7.196], [8.815, 3.507, 13.816], [7.108, 8.424, 6.775], [7.156, 4.299, 11.922], [5.492, 5.781, 6.408], [1.964, 9.177, 6.646], [5.048, 9.264, 9.542], [7.449, 8.602, 13.375], [1.657, 3.068, 8.411], [7.347, 8.009, 8.334], [0.883, 3.472, 11.435], [6.554, 7.405, 10.784], [6.373, 9.893, 6.615], [3.852, 6.365, 12.56], [1.887, 4.618, 11.98], [1.335, 0.604, 11.225], [0.985, 2.749, 5.397], [1.237, 5.369, 5.523], [8.259, 1.77, 10.236], [6.233, 7.219, 6.142], [6.572, 4.59, 6.082], [0.334, 4.105, 6.094], [9.818, 9.586, 14.3], [8.139, 5.262, 15.907], [2.391, 8.17, 21.783], [0.628, 3.236, 23.598], [4.14, 7.056, 22.07], [5.886, 5.65, 21.584], [9.282, 1.163, 17.958], [4.102, 1.566, 19.97], [7.644, 0.43, 23.535], [5.872, 10.475, 19.485], [4.136, 3.24, 23.596], [0.634, 0.427, 23.541], [4.134, 1.805, 22.071], [3.005, 3.261, 14.808], [0.64, 7.053, 22.076], [9.45, 5.248, 19.559], [7.632, 3.239, 23.594], [5.924, 3.88, 18.127], [4.064, 4.948, 16.905], [0.642, 1.469, 19.786], [0.301, 4.558, 16.244], [9.382, 4.389, 23.171], [7.472, 2.289, 16.379], [5.83, 5.461, 19.456], [2.378, 0.393, 21.586], [9.456, 10.455, 19.502], [0.79, 4.257, 19.438], [7.552, 2.734, 18.436], [2.382, 4.388, 23.171], [2.582, 0.042, 19.502], [5.884, 2.921, 21.776], [2.34, 4.894, 15.97], [4.132, 5.68, 23.537], [0.63, 1.803, 22.069], [4.146, 8.488, 23.598], [7.541, 8.041, 18.187], [0.589, 6.822, 19.9], [5.885, 4.39, 23.165], [7.64, 8.489, 23.596], [5.89, 8.173, 21.774], [0.568, 7.894, 17.753], [9.262, 3.75, 18.093], [9.383, 5.649, 21.59], [2.416, 5.637, 19.483], [0.597, 1.544, 16.22], [9.393, 9.641, 23.167], [9.394, 8.171, 21.783], [3.912, 4.225, 19.625], [2.964, 0.887, 17.757], [5.908, 4.214, 14.978], [0.645, 8.486, 23.603], [7.586, 6.82, 19.872], [4.181, 2.798, 18.286], [0.425, 2.651, 18.057], [7.635, 1.805, 22.065], [5.893, 9.638, 23.166], [9.263, 9.056, 17.703], [4.188, 9.448, 19.554], [5.887, 0.396, 21.584], [7.631, 5.682, 23.543], [7.64, 7.056, 22.07], [4.137, 0.43, 23.54], [2.381, 2.917, 21.786], [9.388, 0.396, 21.58], [2.376, 5.645, 21.588], [9.408, 6.432, 17.84], [7.659, 9.399, 19.736], [4.148, 6.698, 19.938], [6.248, 6.534, 17.668], [0.634, 5.678, 23.548], [2.391, 9.638, 23.171], [5.818, 1.42, 18.086], [9.382, 2.923, 21.778], [2.318, 3.206, 17.392], [10.249, 7.023, 15.676], [2.636, 6.51, 14.869], [6.384, 9.565, 17.513], [7.769, 0.037, 15.187], [7.664, 3.626, 15.173], [1.913, 6.401, 17.639], [0.583, 8.208, 14.543], [7.624, 4.301, 19.854], [1.054, 9.144, 16.186], [2.553, 1.519, 15.91], [7.68, 1.432, 19.976], [5.566, 5.698, 16.12], [4.794, 2.826, 14.425], [5.829, 2.215, 13.028], [9.816, 0.021, 16.185], [6.343, 0.669, 16.304], [7.537, 7.239, 12.252], [4.72, 1.355, 15.607], [0.86, 9.438, 19.114]]}, "structure_after_r2SCAN": {"cell_angstrom": [10.5, 10.5, 29.0], "elements": "Si O Si O O O O O O Si O O Si O O O Si O O O Si O O O Si O O O O O Si O Si Si Si Si Si Si O O O O O Si Si O O O Si O O Si O Si Si O O Si O Si O O O O Si O O O O O Si O O O O Hf O O O O Hf O O Hf O Hf Hf O O O O O Hf O Hf O Hf O Hf Hf Hf O Hf O Hf O Hf O Hf O O Hf O O Hf O Hf O O O O O O Hf Hf Hf Hf O O O O Hf O O O O O O O O O Hf O O O O O O O Ga O Ga O O Sc O Ga Ga O Sc Ga Ga O O", "tags": "11010110011110111000000011111010111100011100100100101001100110111001000112222112122212121111211211121212221122211211221112111221122222221111221211111111111111111111", "positions_angstrom": [[8.731, 4.454, 12.485], [8.81, 6.061, 12.73], [9.562, 9.841, 6.684], [2.909, 8.427, 10.727], [8.583, 8.67, 6.076], [9.927, 4.011, 11.482], [1.185, 1.967, 12.059], [3.155, 3.699, 8.239], [9.185, 4.072, 5.979], [3.432, 5.11, 11.643], [4.478, 3.959, 12.046], [1.856, 10.143, 12.436], [6.617, 8.623, 9.717], [2.905, 9.26, 7.972], [1.272, 7.68, 12.821], [5.916, 2.921, 10.26], [3.4, 9.472, 9.538], [1.441, 1.63, 7.675], [7.373, 2.01, 6.159], [2.531, 6.176, 7.689], [7.741, 3.559, 6.61], [5.068, 5.57, 7.969], [2.299, 7.861, 5.748], [6.284, 1.317, 8.43], [9.75, 5.572, 16.239], [1.273, 3.062, 9.926], [7.74, 9.685, 10.292], [5.334, 6.918, 14.775], [8.515, 0.363, 12.49], [8.574, 0.166, 7.701], [3.963, 7.078, 13.964], [7.752, 3.458, 8.266], [2.458, 8.646, 12.293], [7.098, 2.402, 9.321], [5.938, 3.306, 11.82], [8.739, 0.336, 10.88], [7.122, 0.737, 7.174], [2.515, 6.272, 6.071], [0.587, 4.054, 7.694], [3.634, 8.604, 13.457], [2.575, 0.347, 10.074], [3.494, 5.534, 10.094], [2.121, 0.061, 5.771], [1.067, 1.28, 6.106], [8.38, 9.817, 13.721], [4.037, 5.784, 5.594], [10.129, 0.573, 5.771], [10.363, 0.154, 10.621], [3.575, 5.255, 8.523], [0.416, 9.106, 7.196], [8.905, 3.485, 13.748], [7.108, 8.424, 6.775], [7.207, 4.318, 11.902], [5.492, 5.781, 6.408], [1.964, 9.177, 6.646], [5.076, 9.277, 9.519], [7.484, 8.567, 13.329], [1.657, 3.068, 8.411], [7.347, 8.009, 8.334], [0.926, 3.444, 11.438], [6.557, 7.392, 10.769], [6.373, 9.893, 6.615], [3.931, 6.349, 12.511], [1.95, 4.561, 12.011], [1.356, 0.568, 11.208], [0.985, 2.749, 5.397], [1.237, 5.369, 5.523], [8.272, 1.75, 10.234], [6.233, 7.219, 6.142], [6.572, 4.59, 6.082], [0.334, 4.105, 6.094], [9.902, 9.458, 14.226], [8.261, 5.182, 15.857], [2.544, 8.044, 21.701], [0.781, 3.111, 23.516], [4.293, 6.931, 21.987], [6.038, 5.524, 21.502], [9.427, 1.049, 17.876], [4.254, 1.45, 19.884], [7.797, 0.304, 23.452], [6.009, 10.361, 19.41], [4.289, 3.115, 23.514], [0.787, 0.302, 23.458], [4.286, 1.68, 21.989], [3.117, 3.175, 14.741], [0.793, 6.928, 21.994], [9.599, 5.13, 19.481], [7.784, 3.114, 23.512], [6.061, 3.779, 18.05], [4.175, 4.871, 16.854], [0.781, 1.359, 19.713], [0.421, 4.454, 16.17], [9.535, 4.263, 23.089], [7.604, 2.214, 16.305], [5.974, 5.35, 19.372], [2.531, 0.267, 21.504], [9.591, 10.343, 19.42], [0.948, 4.146, 19.346], [7.698, 2.633, 18.361], [2.535, 4.263, 23.089], [2.73, -0.065, 19.424], [6.036, 2.795, 21.694], [2.453, 4.804, 15.908], [4.285, 5.554, 23.455], [0.783, 1.677, 21.987], [4.299, 8.363, 23.516], [7.686, 7.942, 18.112], [0.741, 6.705, 19.826], [6.038, 4.264, 23.083], [7.792, 8.363, 23.514], [6.043, 8.047, 21.692], [0.708, 7.794, 17.675], [9.41, 3.637, 18.031], [9.536, 5.523, 21.508], [2.563, 5.525, 19.402], [0.734, 1.435, 16.143], [9.546, 9.516, 23.085], [9.546, 8.045, 21.7], [4.046, 4.106, 19.543], [3.089, 0.785, 17.685], [6.008, 4.159, 14.927], [0.797, 8.36, 23.521], [7.742, 6.702, 19.791], [4.321, 2.695, 18.196], [0.568, 2.537, 17.985], [7.788, 1.679, 21.983], [6.046, 9.513, 23.084], [9.405, 8.943, 17.624], [4.329, 9.338, 19.468], [6.04, 0.271, 21.502], [7.784, 5.556, 23.461], [7.792, 6.93, 21.988], [4.289, 0.304, 23.457], [2.534, 2.791, 21.704], [9.541, 0.27, 21.497], [2.529, 5.519, 21.506], [9.56, 6.316, 17.774], [7.796, 9.28, 19.663], [4.299, 6.579, 19.856], [6.376, 6.442, 17.596], [0.787, 5.552, 23.466], [2.544, 9.513, 23.089], [5.96, 1.315, 18.012], [9.535, 2.798, 21.695], [2.457, 3.096, 17.298], [10.363, 6.933, 15.612], [2.731, 6.435, 14.815], [6.536, 9.469, 17.434], [7.896, -0.043, 15.147], [7.759, 3.564, 15.113], [2.031, 6.286, 17.559], [0.696, 8.106, 14.477], [7.768, 4.184, 19.775], [1.179, 9.048, 16.101], [2.682, 1.42, 15.836], [7.831, 1.315, 19.892], [5.653, 5.641, 16.057], [4.903, 2.763, 14.378], [5.942, 2.183, 12.975], [9.95, -0.083, 16.107], [6.476, 0.583, 16.245], [7.549, 7.194, 12.22], [4.854, 1.3, 15.569], [1.005, 9.335, 19.033]]}, "run_times": ["melt and quench of 2 cells with the learned potential PET-MAD, 64 runs (164 atoms): 2,055 to 5,384 s each on 4 vCPUs (AMD EPYC, Intel Xeon).", "r²SCAN relaxation, 128 runs (164 atoms): 103 to 858 s each on 16 vCPUs (AMD EPYC, Intel Xeon).", "HSE06 single point, 4 runs (164 atoms): 388 to 704 s each on 16 vCPUs (AMD EPYC, Intel Xeon)."]}